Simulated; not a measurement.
{"formula": "C9H11BrN2O4", "space_group": "P2_1", "property": "refractive index and optical absorption", "method": {"name": "r²SCAN+rVV10 by independent particles, moved to HSE06's gap, without excitons, local fields, phonons or spin–orbit coupling", "program": "dft", "known_error": "In our tests on three crystals of molecules or rare-gas atoms the refractive index was 6 to 9% too high, partly because their relaxed cells are denser than the measured ones."}, "notes": ["Local fields, which are strong in a molecule or a molecular ion, would lower the index most along its bonds, and can halve the birefringence, though they hardly changed a carbonate's.", "The onsets rest on HSE06's gap, which is too narrow in such crystals, and leave out excitons, which lower a real edge and so take back much of that error, or reverse it. In our two tests, that gap lay 0.3 and 0.4 eV above the measured edge of absorption.", "Coordinates of k are in the reciprocal axes of the conventional cell.", "The remaining notes are on the crystal's structure and ground state.", "In a crystal of molecules, the gap in r²SCAN+rVV10 was typically 35 to 45% narrower than by G₀W₀ in our tests."], "caution": "Some of these results are doubtful; see the notes after them.", "values": {"refractive_index_at_long_wavelengths": 1.73, "electronic_permittivity": 3.0, "refractive_index_at_589_nm": 1.78, "refractive_index_at_589_nm_by_polarisation": {"at 34° from c": 1.6, "along b": 1.86, "at 31° from a": 1.87}, "birefringence_at_long_wavelengths": 0.231, "birefringence_at_589_nm": 0.272, "abbe_number": 21, "onset_of_direct_absorption_at_1_per_μm_eV": 4.07, "onset_above_band_gap_eV": 0.01, "onset_of_direct_absorption_at_10_per_μm_eV": 4.1, "direct_absorption_at_589_nm_per_μm": 0, "efficiency_of_an_ideal_solar_cell_0.5_μm_thick_by_direct_absorption_percent": 0.0}, "structure": {"cell": {"a": 5.546, "b": 7.246, "c": 13.579, "beta": 92.55}, "sites": [["C", "2a", 0.0068, 0, 0.3454], ["C", "2a", 0.0704, 0.7808, 0.1348], ["C", "2a", 0.0925, 0.8014, 0.5994], ["C", "2a", 0.1116, 0.3759, 0.361], ["C", "2a", 0.1461, 0.6141, 0.6043], ["C", "2a", 0.2127, 0.0712, 0.3031], ["C", "2a", 0.2643, 0.2591, 0.3125], ["C", "2a", 0.2901, 0.9051, 0.142], ["C", "2a", 0.3796, 0.9494, 0.2479], ["H", "2a", 0.0246, 0.0379, 0.8299], ["H", "2a", 0.0328, 0.3534, 0.659], ["H", "2a", 0.0726, 0.1357, 0.1022], ["H", "2a", 0.1497, 0.5217, 0.3686], ["H", "2a", 0.2194, 0.0392, 0.01], ["H", "2a", 0.3052, 0.5607, 0.5703], ["H", "2a", 0.3726, 0.1696, 0.0929], ["H", "2a", 0.4251, 0.3145, 0.2806], ["H", "2a", 0.409, 0.8181, 0.2862], ["H", "2a", 0.4356, 0.8339, 0.1056], ["H", "2a", 0.4451, 0.5164, 0.7567], ["O", "2a", 0.1146, 0.6235, 0.1811], ["O", "2a", 0.1176, 0.3217, 0.9092], ["O", "2a", 0.2549, 0.0893, 0.5756], ["O", "2a", 0.397, 0.8592, 0.494], ["N", "2a", 0.2337, 0.0744, 0.0839], ["N", "2a", 0.2594, 0.9254, 0.5528], ["Br", "2a", 0.2727, 0.8247, 0.8814]], "relaxed_in": "r²SCAN+rVV10", "starting_structure": "a measured one from the Crystallography Open Database"}, "ground_state": {"method": "r²SCAN+rVV10", "program": "dft", "energy_above_hull_meV_per_atom": 298, "magnetic_order": "none"}, "notes_on_the_results": {"notes": ["Every transition is moved up by 0.90 eV, which makes the least direct gap 4.07 eV, as in HSE06. That is also its band gap, to within 0.02 eV.", "The transition across r²SCAN+rVV10's least direct gap, at a point near k = (0.41, 0, 0.07), is weak: its Kane energy 2|p|²/m is 0.39 eV, as a mean over polarisations. The first transition at that point whose mean Kane energy is 1 eV or more lies 1.82 eV higher. But absorption is strong just above that gap, so the transition across the least direct gap doesn't describe the edge.", "Some polarisation reaches 1 per μm at 4.07 eV, and at 4.23 eV all of them do, a spread of 0.16 eV. The first polarisation lies at 37° from a and the last at 40° from c, 89° apart.", "Up to 11 eV, the mean ε₂, smoothed by 0.1 eV, has 5 peaks, of which the lowest in energy and the most prominent are 2.6 at 4.3 eV, 2.6 at 5.7 eV, 2.6 at 6.7 eV and 2.5 at 10.1 eV.", "Spin–orbit coupling, which is left out, narrows the band gap by 0.06 eV, and may move the onsets by as much.", "The remaining notes are on the crystal's structure and ground state.", "Its volume ends 7% smaller than in the measured structure from which it began. The calculation leaves out thermal and zero-point expansion."]}, "run_times": {"this_property": ["HSE06 single point with band energies (54 atoms, 18 k-points, bands at 8 k-points): 57 s on 16 vCPUs (Intel Xeon).", "r²SCAN+rVV10 single point with independent-particle optics (54 atoms, 36 k-points, 18-point k-mesh for the optics, 220 bands, k·p interpolation between the k-points): 34 s on 16 vCPUs (AMD EPYC).", "r²SCAN+rVV10 single point with independent-particle optics (54 atoms, 36 k-points, 1 k-point for the optics, 76 empty bands): 43 s on 16 vCPUs (AMD EPYC).", "Together these used 36 vCPU-minutes."]}}